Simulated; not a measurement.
{"material": "amorphous Sc₀.₆Zr₀.₄O₁.₂₄N₀.₃₁ on GaN", "family": "amorphous insulators on GaN and silicon carbide", "design": {"channel": "GaN", "host": "Sc", "guest": "Zr", "share": 0.4, "nitrogen": 0.2}, "what": "one periodic stack of amorphous Sc₀.₆Zr₀.₄O₁.₂₄N₀.₃₁ and GaN(0001), with two interfaces", "formula": "Ga120Sc27Zr18H18N135O63", "method": "Quenched from the melt with the learned potential PET-MAD, and partly relaxed in r²SCAN with the channel's inner planes held. The barriers use this stack's line-up, HSE06 edges for the channel, and dielectric-dependent PBE0 edges for the vibrating glass. The channel is two mirrored halves, whose backs are capped with hydrogen and face each other across a gap.", "check_against_measurements": {"summary": "Barriers for holes were compared with 18 photoemission values from three groups, mostly of simple oxides on GaN. A change of insulator within one group's values was 0.63 eV off, against 1.03 eV for predicting no change, but among the metal oxides alone it was hardly better than predicting no change. Barriers for electrons failed the same check (1.6 eV off, no better than no change), and oxynitrides, the interface's own dipole and the other properties are unchecked.", "properties": {"barrier for holes": {"bar": "missed, with an error in a change of 0.63 eV, where 0.5 was allowed and predicting no change gives 1.03", "least_change_taken_as_resolved": "0.65 eV"}}, "failed": {"barrier for electrons": "an error in a change of 1.63 eV, against a bar of 0.50 and 1.60 for predicting no change"}}, "known_limit": "Against 12 measured cases on GaN and SiC, ten of this method's conduction edges were within about 0.8 eV, as often high as low. MgO's was about 3 eV too low, and that of an oxide of Al and Ti 1.5 eV too high. So a change in the barrier for electrons between insulators was no better than predicting none.", "caveats": ["By our own rule, a cell is partly crystallised if its cations' strongest Bragg peak is over half a perfect crystal's. Glassy ones have 0.15 to 0.4 of it, and some lie between.", "The hybrid's gaps of these glasses can miss those of real films by about 2 eV either way. Silica's is 9.9 eV against a measured 8.9 (Afanas'ev and Stesmans, 2000), and MgO's barriers on GaN are 2.3 eV for holes and 0.1 for electrons, against a measured 1.2 and 2.8 (Supardan and colleagues, 2019)."], "quench_ps": 13.8, "partly_crystallised": false, "strongest_bragg_peak_of_the_cations": 0.312, "barriers_ev": {"electrons": 1.378, "holes": -0.209}, "r2scan_gap_at_one_k_point_ev": 1.468, "largest_force_left_ev_angstrom": 0.078, "structure_from_learned_potential": {"lattice_angstrom": [[9.567, 5.524, 0.0], [-9.567, 5.524, 0.0], [0.0, 0.0, 47.124]], "sites_fractional": [["Ga", 0.0004, 0.5047, 0.5948], ["Ga", 0.1678, 0.8371, 0.5943], ["Ga", 0.9979, 0.0025, 0.5939], ["Ga", 0.165, 0.3372, 0.5945], ["Ga", 0.3333, 0.6688, 0.5949], ["Ga", 0.3349, 0.1707, 0.5946], ["Ga", 0.4991, 0.502, 0.5954], ["Ga", 0.6682, 0.8351, 0.596], ["Ga", 0.5016, 0.0, 0.595], ["Ga", 0.6677, 0.3361, 0.5967], ["Ga", 0.8334, 0.6685, 0.595], ["Ga", 0.8321, 0.1697, 0.5963], ["N", 0.1686, 0.6704, 0.5814], ["N", 0.3353, 0.0031, 0.5818], ["N", 0.1661, 0.1692, 0.5819], ["N", 0.3332, 0.5025, 0.5819], ["N", 0.5006, 0.8335, 0.5819], ["N", 0.5005, 0.3368, 0.5815], ["N", 0.6656, 0.6687, 0.5818], ["N", 0.8323, 0.0031, 0.5818], ["N", 0.6666, 0.1686, 0.5821], ["N", 0.8334, 0.5017, 0.5815], ["N", 0.0002, 0.8368, 0.5814], ["N", 0.9983, 0.3356, 0.5818], ["Ga", 0.1668, 0.6667, 0.54], ["Ga", 0.3339, 0.0004, 0.5402], ["Ga", 0.1669, 0.167, 0.5401], ["Ga", 0.3338, 0.5004, 0.5402], ["Ga", 0.5003, 0.8333, 0.5403], ["Ga", 0.5007, 0.3341, 0.5403], ["Ga", 0.6664, 0.6671, 0.5404], ["Ga", 0.8329, 0.0005, 0.5403], ["Ga", 0.667, 0.1673, 0.5406], ["Ga", 0.8328, 0.4997, 0.5403], ["Ga", 0.9999, 0.8333, 0.54], ["Ga", 0.9993, 0.3333, 0.5403], ["N", 0.0, 0.5, 0.5267], ["N", 0.1667, 0.8333, 0.5267], ["N", 0.0, 0.0, 0.5267], ["N", 0.1667, 0.3333, 0.5267], ["N", 0.3333, 0.6667, 0.5267], ["N", 0.3333, 0.1667, 0.5267], ["N", 0.5, 0.5, 0.5267], ["N", 0.6667, 0.8333, 0.5267], ["N", 0.5, 0.0, 0.5267], ["N", 0.6667, 0.3333, 0.5267], ["N", 0.8333, 0.6667, 0.5267], ["N", 0.8333, 0.1667, 0.5267], ["Ga", 0.0, 0.5, 0.4852], ["Ga", 0.1667, 0.8333, 0.4852], ["Ga", 0.0, 0.0, 0.4852], ["Ga", 0.1667, 0.3333, 0.4852], ["Ga", 0.3333, 0.6667, 0.4852], ["Ga", 0.3333, 0.1667, 0.4852], ["Ga", 0.5, 0.5, 0.4852], ["Ga", 0.6667, 0.8333, 0.4852], ["Ga", 0.5, 0.0, 0.4852], ["Ga", 0.6667, 0.3333, 0.4852], ["Ga", 0.8333, 0.6667, 0.4852], ["Ga", 0.8333, 0.1667, 0.4852], ["N", 0.1667, 0.6667, 0.4716], ["N", 0.3333, 1.0, 0.4716], ["N", 0.1667, 0.1667, 0.4716], ["N", 0.3333, 0.5, 0.4716], ["N", 0.5, 0.8333, 0.4716], ["N", 0.5, 0.3333, 0.4716], ["N", 0.6667, 0.6667, 0.4716], ["N", 0.8333, 1.0, 0.4716], ["N", 0.6667, 0.1667, 0.4716], ["N", 0.8333, 0.5, 0.4716], ["N", 0.0, 0.8333, 0.4716], ["N", 1.0, 0.3333, 0.4716], ["Ga", 0.1667, 0.6667, 0.4301], ["Ga", 0.3333, 1.0, 0.4301], ["Ga", 0.1667, 0.1667, 0.4301], ["Ga", 0.3333, 0.5, 0.4301], ["Ga", 0.5, 0.8333, 0.4301], ["Ga", 0.5, 0.3333, 0.4301], ["Ga", 0.6667, 0.6667, 0.4301], ["Ga", 0.8333, 1.0, 0.4301], ["Ga", 0.6667, 0.1667, 0.4301], ["Ga", 0.8333, 0.5, 0.4301], ["Ga", 0.0, 0.8333, 0.4301], ["Ga", 1.0, 0.3333, 0.4301], ["N", 0.0, 0.5, 0.4165], ["N", 0.1667, 0.8333, 0.4165], ["N", 0.0, 0.0, 0.4165], ["N", 0.1667, 0.3333, 0.4165], ["N", 0.3333, 0.6667, 0.4165], ["N", 0.3333, 0.1667, 0.4165], ["N", 0.5, 0.5, 0.4165], ["N", 0.6667, 0.8333, 0.4165], ["N", 0.5, 0.0, 0.4165], ["N", 0.6667, 0.3333, 0.4165], ["N", 0.8333, 0.6667, 0.4165], ["N", 0.8333, 0.1667, 0.4165], ["Ga", 0.0, 0.5, 0.3749], ["Ga", 0.1667, 0.8333, 0.3749], ["Ga", 0.0, 0.0, 0.3749], ["Ga", 0.1667, 0.3333, 0.3749], ["Ga", 0.3333, 0.6667, 0.3749], ["Ga", 0.3333, 0.1667, 0.3749], ["Ga", 0.5, 0.5, 0.3749], ["Ga", 0.6667, 0.8333, 0.3749], ["Ga", 0.5, 0.0, 0.3749], ["Ga", 0.6667, 0.3333, 0.3749], ["Ga", 0.8333, 0.6667, 0.3749], ["Ga", 0.8333, 0.1667, 0.3749], ["N", 0.1667, 0.6667, 0.3614], ["N", 0.3333, 1.0, 0.3614], ["N", 0.1667, 0.1667, 0.3614], ["N", 0.3333, 0.5, 0.3614], ["N", 0.5, 0.8333, 0.3614], ["N", 0.5, 0.3333, 0.3614], ["N", 0.6667, 0.6667, 0.3614], ["N", 0.8333, 1.0, 0.3614], ["N", 0.6667, 0.1667, 0.3614], ["N", 0.8333, 0.5, 0.3614], ["N", 0.0, 0.8333, 0.3614], ["N", 1.0, 0.3333, 0.3614], ["H", 0.3333, 1.0, 0.3397], ["H", 0.1667, 0.1667, 0.3397], ["H", 0.3333, 0.5, 0.3397], ["H", 0.5, 0.8333, 0.3397], ["H", 0.6667, 0.6667, 0.3397], ["H", 0.6667, 0.1667, 0.3397], ["H", 0.8333, 0.5, 0.3397], ["H", 0.0, 0.8333, 0.3397], ["H", 1.0, 0.3333, 0.3397], ["Ga", 0.0013, 0.5014, 0.9992], ["Ga", 0.1655, 0.8296, 0.9978], ["Ga", 0.999, 0.9966, 0.9995], ["Ga", 0.1665, 0.3356, 0.0069], ["Ga", 0.3354, 0.6701, 0.9995], ["Ga", 0.3338, 0.1634, 0.007], ["Ga", 0.5044, 0.503, 0.0071], ["Ga", 0.6664, 0.8327, 0.0005], ["Ga", 0.5035, 0.9989, 0.9992], ["Ga", 0.673, 0.3316, 0.9988], ["Ga", 0.8392, 0.6676, 0.9988], ["Ga", 0.8289, 0.1622, 0.9979], ["N", 0.167, 0.6667, 0.0138], ["N", 0.333, 0.9971, 0.0133], ["N", 0.1676, 0.1676, 0.0134], ["N", 0.336, 0.4999, 0.0144], ["N", 0.5003, 0.8332, 0.0142], ["N", 0.5023, 0.3327, 0.0124], ["N", 0.6722, 0.6662, 0.0141], ["N", 0.8353, 0.9998, 0.0131], ["N", 0.6658, 0.1658, 0.014], ["N", 0.8332, 0.4993, 0.0135], ["N", 0.0026, 0.8332, 0.0136], ["N", 0.9979, 0.3308, 0.013], ["Ga", 0.1662, 0.6668, 0.0548], ["Ga", 0.3332, 0.9962, 0.0555], ["Ga", 0.1649, 0.1649, 0.0566], ["Ga", 0.3336, 0.5021, 0.0568], ["Ga", 0.5001, 0.8337, 0.0551], ["Ga", 0.5026, 0.3334, 0.0564], ["Ga", 0.6703, 0.6693, 0.056], ["Ga", 0.8335, 0.0005, 0.0546], ["Ga", 0.6665, 0.1662, 0.0549], ["Ga", 0.8336, 0.5006, 0.0547], ["Ga", 0.0007, 0.8327, 0.0547], ["Ga", 0.9966, 0.3329, 0.0554], ["N", 0.0, 0.5, 0.0687], ["N", 0.1667, 0.8333, 0.0687], ["N", 0.0, 0.0, 0.0687], ["N", 0.1667, 0.3333, 0.0687], ["N", 0.3333, 0.6667, 0.0687], ["N", 0.3333, 0.1667, 0.0687], ["N", 0.5, 0.5, 0.0687], ["N", 0.6667, 0.8333, 0.0687], ["N", 0.5, 0.0, 0.0687], ["N", 0.6667, 0.3333, 0.0687], ["N", 0.8333, 0.6667, 0.0687], ["N", 0.8333, 0.1667, 0.0687], ["Ga", 0.0, 0.5, 0.1102], ["Ga", 0.1667, 0.8333, 0.1102], ["Ga", 0.0, 0.0, 0.1102], ["Ga", 0.1667, 0.3333, 0.1102], ["Ga", 0.3333, 0.6667, 0.1102], ["Ga", 0.3333, 0.1667, 0.1102], ["Ga", 0.5, 0.5, 0.1102], ["Ga", 0.6667, 0.8333, 0.1102], ["Ga", 0.5, 0.0, 0.1102], ["Ga", 0.6667, 0.3333, 0.1102], ["Ga", 0.8333, 0.6667, 0.1102], ["Ga", 0.8333, 0.1667, 0.1102], ["N", 0.1667, 0.6667, 0.1238], ["N", 0.3333, 1.0, 0.1238], ["N", 0.1667, 0.1667, 0.1238], ["N", 0.3333, 0.5, 0.1238], ["N", 0.5, 0.8333, 0.1238], ["N", 0.5, 0.3333, 0.1238], ["N", 0.6667, 0.6667, 0.1238], ["N", 0.8333, 1.0, 0.1238], ["N", 0.6667, 0.1667, 0.1238], ["N", 0.8333, 0.5, 0.1238], ["N", 0.0, 0.8333, 0.1238], ["N", 1.0, 0.3333, 0.1238], ["Ga", 0.1667, 0.6667, 0.1653], ["Ga", 0.3333, 1.0, 0.1653], ["Ga", 0.1667, 0.1667, 0.1653], ["Ga", 0.3333, 0.5, 0.1653], ["Ga", 0.5, 0.8333, 0.1653], ["Ga", 0.5, 0.3333, 0.1653], ["Ga", 0.6667, 0.6667, 0.1653], ["Ga", 0.8333, 1.0, 0.1653], ["Ga", 0.6667, 0.1667, 0.1653], ["Ga", 0.8333, 0.5, 0.1653], ["Ga", 0.0, 0.8333, 0.1653], ["Ga", 1.0, 0.3333, 0.1653], ["N", 0.0, 0.5, 0.1789], ["N", 0.1667, 0.8333, 0.1789], ["N", 0.0, 0.0, 0.1789], ["N", 0.1667, 0.3333, 0.1789], ["N", 0.3333, 0.6667, 0.1789], ["N", 0.3333, 0.1667, 0.1789], ["N", 0.5, 0.5, 0.1789], ["N", 0.6667, 0.8333, 0.1789], ["N", 0.5, 0.0, 0.1789], ["N", 0.6667, 0.3333, 0.1789], ["N", 0.8333, 0.6667, 0.1789], ["N", 0.8333, 0.1667, 0.1789], ["Ga", 0.0, 0.5, 0.2205], ["Ga", 0.1667, 0.8333, 0.2205], ["Ga", 0.0, 0.0, 0.2205], ["Ga", 0.1667, 0.3333, 0.2205], ["Ga", 0.3333, 0.6667, 0.2205], ["Ga", 0.3333, 0.1667, 0.2205], ["Ga", 0.5, 0.5, 0.2205], ["Ga", 0.6667, 0.8333, 0.2205], ["Ga", 0.5, 0.0, 0.2205], ["Ga", 0.6667, 0.3333, 0.2205], ["Ga", 0.8333, 0.6667, 0.2205], ["Ga", 0.8333, 0.1667, 0.2205], ["N", 0.1667, 0.6667, 0.234], ["N", 0.3333, 1.0, 0.234], ["N", 0.1667, 0.1667, 0.234], ["N", 0.3333, 0.5, 0.234], ["N", 0.5, 0.8333, 0.234], ["N", 0.5, 0.3333, 0.234], ["N", 0.6667, 0.6667, 0.234], ["N", 0.8333, 1.0, 0.234], ["N", 0.6667, 0.1667, 0.234], ["N", 0.8333, 0.5, 0.234], ["N", 0.0, 0.8333, 0.234], ["N", 1.0, 0.3333, 0.234], ["H", 0.3333, 1.0, 0.2557], ["H", 0.1667, 0.1667, 0.2557], ["H", 0.3333, 0.5, 0.2557], ["H", 0.5, 0.8333, 0.2557], ["H", 0.6667, 0.6667, 0.2557], ["H", 0.6667, 0.1667, 0.2557], ["H", 0.8333, 0.5, 0.2557], ["H", 0.0, 0.8333, 0.2557], ["H", 1.0, 0.3333, 0.2557], ["O", 0.1259, 0.8029, 0.8358], ["Sc", 0.8536, 0.2915, 0.8252], ["N", 0.7978, 0.3234, 0.9053], ["Zr", 0.1479, 0.7931, 0.7589], ["N", 0.8324, 0.8462, 0.9115], ["O", 0.9015, 0.7841, 0.8077], ["N", 0.7844, 0.4143, 0.7433], ["O", 0.2693, 0.0091, 0.7338], ["O", 0.314, 0.4274, 0.8504], ["O", 0.6628, 0.9281, 0.6878], ["Sc", 0.6402, 0.377, 0.7735], ["O", 0.1713, 0.9348, 0.9051], ["N", 0.0118, 0.6094, 0.9086], ["N", 0.3097, 0.7617, 0.9048], ["O", 0.2351, 0.1468, 0.8471], ["O", 0.1534, 0.8283, 0.6338], ["Zr", 0.6686, 0.5093, 0.6534], ["O", 0.499, 0.5093, 0.6359], ["O", 0.0221, 0.5163, 0.6338], ["O", 0.2964, 0.3266, 0.685], ["Zr", 0.4412, 0.3642, 0.8337], ["Sc", 0.1359, 0.2893, 0.826], ["Zr", 0.1323, 0.759, 0.8796], ["O", 0.7939, 0.1493, 0.9607], ["Sc", 0.3397, 0.9268, 0.9311], ["O", 0.9484, 0.2966, 0.7376], ["Zr", 0.9927, 0.8551, 0.9343], ["Sc", 0.0448, 0.9588, 0.7184], ["Zr", 0.6507, 0.8275, 0.9236], ["Sc", 0.7452, 0.7031, 0.8762], ["Zr", 0.2532, 0.1616, 0.7735], ["N", 0.9522, 0.7819, 0.7446], ["Sc", 0.2672, 0.7524, 0.8214], ["O", 0.0327, 0.7156, 0.6839], ["Sc", 0.5037, 0.838, 0.6571], ["O", 0.6073, 0.0613, 0.7403], ["Sc", 0.7834, 0.7545, 0.7742], ["O", 0.48, 0.2346, 0.8011], ["O", 0.8517, 0.3934, 0.688], ["O", 0.7056, 0.584, 0.6949], ["O", 0.51, 0.2479, 0.8581], ["O", 0.1715, 0.3419, 0.6342], ["Zr", 0.9928, 0.8282, 0.6558], ["Zr", 0.97, 0.4538, 0.7679], ["O", 0.6833, 0.8611, 0.789], ["O", 0.6756, 0.0129, 0.9081], ["O", 0.0776, 0.6022, 0.7341], ["O", 0.8628, 0.6755, 0.9597], ["Sc", 0.1733, 0.6036, 0.9355], ["N", 0.348, 0.8054, 0.7457], ["O", 0.5376, 0.6738, 0.8953], ["O", 0.466, 0.6545, 0.6869], ["N", 0.1471, 0.1626, 0.7367], ["O", 0.2808, 0.4834, 0.7384], ["Sc", 0.4244, 0.976, 0.7163], ["Sc", 0.8906, 0.5762, 0.7128], ["O", 0.9931, 0.4988, 0.961], ["Sc", 0.1658, 0.6767, 0.6576], ["O", 0.4644, 0.1153, 0.9131], ["O", 0.3171, 0.6345, 0.9628], ["O", 0.157, 0.6029, 0.8571], ["Sc", 0.494, 0.0853, 0.8264], ["Sc", 0.3261, 0.4973, 0.6585], ["Zr", 0.3444, 0.6215, 0.8789], ["O", 0.9961, 0.0065, 0.635], ["O", 0.2094, 0.9688, 0.7892], ["Sc", 0.6072, 0.8752, 0.8257], ["O", 0.6427, 0.7931, 0.9637], ["Sc", 0.9337, 0.6332, 0.8242], ["N", 0.9717, 0.2519, 0.8575], ["Sc", 0.4434, 0.4947, 0.761], ["Sc", 0.495, 0.1572, 0.6517], ["O", 0.4976, 0.9916, 0.6348], ["Sc", 0.3375, 0.0952, 0.8785], ["Zr", 0.9949, 0.4244, 0.8834], ["O", 0.9229, 0.7172, 0.865], ["O", 0.3308, 0.1688, 0.6343], ["Zr", 0.3436, 0.2007, 0.7091], ["O", 0.9936, 0.1893, 0.6817], ["N", 0.5035, 0.172, 0.6957], ["O", 0.869, 0.4473, 0.8514], ["O", 0.6311, 0.55, 0.7802], ["N", 0.1605, 0.4987, 0.6845], ["O", 0.8785, 0.8805, 0.6883], ["O", 0.0915, 0.1208, 0.8005], ["Sc", 0.8301, 0.0148, 0.6593], ["O", 0.4625, 0.9142, 0.8019], ["O", 0.1732, 0.8327, 0.9589], ["Zr", 0.1083, 0.3081, 0.7155], ["O", 0.5968, 0.7218, 0.7417], ["O", 0.496, 0.0022, 0.9606], ["O", 0.3418, 0.8146, 0.6859], ["O", 0.7145, 0.5327, 0.9045], ["O", 0.8422, 0.1747, 0.6359], ["O", 0.3357, 0.6702, 0.6355], ["Zr", 0.8356, 0.5008, 0.9334], ["Sc", 0.9663, 0.3542, 0.6596], ["N", 0.6837, 0.0952, 0.8392], ["O", 0.3574, 0.9601, 0.8551], ["Zr", 0.6615, 0.1639, 0.9339], ["O", 0.0171, 0.3456, 0.7998], ["O", 0.1752, 0.471, 0.9048], ["N", 0.6538, 0.3366, 0.6366], ["O", 0.75, 0.8872, 0.8552], ["O", 0.4393, 0.32, 0.7468], ["O", 0.423, 0.7254, 0.8412], ["O", 0.6778, 0.3334, 0.9598], ["Sc", 0.6939, 0.4013, 0.8741], ["O", 0.1697, 0.038, 0.6834], ["Zr", 0.6646, 0.748, 0.7021], ["Sc", 0.7476, 0.2524, 0.7187], ["Sc", 0.1709, 0.1749, 0.6536], ["O", 0.0285, 0.0001, 0.9617], ["O", 0.6269, 0.5171, 0.8481], ["Zr", 0.2844, 0.644, 0.7157], ["Zr", 0.7944, 0.0714, 0.8712], ["Sc", 0.0872, 0.9589, 0.822], ["N", 0.094, 0.6493, 0.7916], ["Sc", 0.5466, 0.8907, 0.7631], ["N", 0.8303, 0.6753, 0.635], ["O", 0.8104, 0.4168, 0.7985], ["O", 0.3296, 0.3657, 0.7948], ["O", 0.6722, 0.8564, 0.6352]]}, "structure_after_r2scan": {"lattice_angstrom": [[9.567, 5.524, 0.0], [-9.567, 5.524, 0.0], [0.0, 0.0, 47.124]], "sites_fractional": [["Ga", 0.9999, 0.5029, 0.5951], ["Ga", 0.1669, 0.8356, 0.5947], ["Ga", 0.9974, 0.0011, 0.5943], ["Ga", 0.165, 0.3359, 0.5949], ["Ga", 0.3327, 0.6675, 0.5953], ["Ga", 0.3335, 0.1695, 0.5946], ["Ga", 0.4992, 0.5007, 0.5958], ["Ga", 0.6675, 0.8343, 0.596], ["Ga", 0.5007, 0.9989, 0.5951], ["Ga", 0.6659, 0.3342, 0.5967], ["Ga", 0.8321, 0.6667, 0.5954], ["Ga", 0.832, 0.1686, 0.5965], ["N", 0.168, 0.6693, 0.5816], ["N", 0.3343, 0.0017, 0.5819], ["N", 0.165, 0.1679, 0.5818], ["N", 0.3334, 0.5017, 0.582], ["N", 0.4997, 0.8326, 0.5819], ["N", 0.4992, 0.3357, 0.5814], ["N", 0.665, 0.6677, 0.5819], ["N", 0.8322, 0.0022, 0.5819], ["N", 0.6662, 0.1672, 0.5821], ["N", 0.8329, 0.5003, 0.5817], ["N", 0.9994, 0.8353, 0.5816], ["N", 0.9985, 0.3346, 0.5818], ["Ga", 0.1669, 0.6668, 0.5403], ["Ga", 0.3337, 0.0002, 0.5404], ["Ga", 0.1666, 0.1669, 0.5403], ["Ga", 0.3339, 0.5004, 0.5405], ["Ga", 0.5001, 0.8333, 0.5405], ["Ga", 0.5005, 0.3341, 0.5405], ["Ga", 0.6663, 0.6668, 0.5406], ["Ga", 0.8328, 0.0005, 0.5405], ["Ga", 0.6669, 0.1672, 0.5408], ["Ga", 0.833, 0.4997, 0.5406], ["Ga", 0.9997, 0.8333, 0.5403], ["Ga", 0.9994, 0.3332, 0.5406], ["N", 0.0, 0.5, 0.5267], ["N", 0.1667, 0.8333, 0.5267], ["N", 0.0, 0.0, 0.5267], ["N", 0.1667, 0.3333, 0.5267], ["N", 0.3333, 0.6667, 0.5267], ["N", 0.3333, 0.1667, 0.5267], ["N", 0.5, 0.5, 0.5267], ["N", 0.6667, 0.8333, 0.5267], ["N", 0.5, 0.0, 0.5267], ["N", 0.6667, 0.3333, 0.5267], ["N", 0.8333, 0.6667, 0.5267], ["N", 0.8333, 0.1667, 0.5267], ["Ga", 0.0, 0.5, 0.4852], ["Ga", 0.1667, 0.8333, 0.4852], ["Ga", 0.0, 0.0, 0.4852], ["Ga", 0.1667, 0.3333, 0.4852], ["Ga", 0.3333, 0.6667, 0.4852], ["Ga", 0.3333, 0.1667, 0.4852], ["Ga", 0.5, 0.5, 0.4852], ["Ga", 0.6667, 0.8333, 0.4852], ["Ga", 0.5, 0.0, 0.4852], ["Ga", 0.6667, 0.3333, 0.4852], ["Ga", 0.8333, 0.6667, 0.4852], ["Ga", 0.8333, 0.1667, 0.4852], ["N", 0.1667, 0.6667, 0.4716], ["N", 0.3333, 1.0, 0.4716], ["N", 0.1667, 0.1667, 0.4716], ["N", 0.3333, 0.5, 0.4716], ["N", 0.5, 0.8333, 0.4716], ["N", 0.5, 0.3333, 0.4716], ["N", 0.6667, 0.6667, 0.4716], ["N", 0.8333, 1.0, 0.4716], ["N", 0.6667, 0.1667, 0.4716], ["N", 0.8333, 0.5, 0.4716], ["N", 0.0, 0.8333, 0.4716], ["N", 1.0, 0.3333, 0.4716], ["Ga", 0.1667, 0.6667, 0.4301], ["Ga", 0.3333, 1.0, 0.4301], ["Ga", 0.1667, 0.1667, 0.4301], ["Ga", 0.3333, 0.5, 0.4301], ["Ga", 0.5, 0.8333, 0.4301], ["Ga", 0.5, 0.3333, 0.4301], ["Ga", 0.6667, 0.6667, 0.4301], ["Ga", 0.8333, 1.0, 0.4301], ["Ga", 0.6667, 0.1667, 0.4301], ["Ga", 0.8333, 0.5, 0.4301], ["Ga", 0.0, 0.8333, 0.4301], ["Ga", 1.0, 0.3333, 0.4301], ["N", 0.0, 0.5, 0.4165], ["N", 0.1667, 0.8333, 0.4165], ["N", 0.0, 0.0, 0.4165], ["N", 0.1667, 0.3333, 0.4165], ["N", 0.3333, 0.6667, 0.4165], ["N", 0.3333, 0.1667, 0.4165], ["N", 0.5, 0.5, 0.4165], ["N", 0.6667, 0.8333, 0.4165], ["N", 0.5, 0.0, 0.4165], ["N", 0.6667, 0.3333, 0.4165], ["N", 0.8333, 0.6667, 0.4165], ["N", 0.8333, 0.1667, 0.4165], ["Ga", 0.0, 0.5, 0.3749], ["Ga", 0.1667, 0.8333, 0.3749], ["Ga", 0.0, 0.0, 0.3749], ["Ga", 0.1667, 0.3333, 0.3749], ["Ga", 0.3333, 0.6667, 0.3749], ["Ga", 0.3333, 0.1667, 0.3749], ["Ga", 0.5, 0.5, 0.3749], ["Ga", 0.6667, 0.8333, 0.3749], ["Ga", 0.5, 0.0, 0.3749], ["Ga", 0.6667, 0.3333, 0.3749], ["Ga", 0.8333, 0.6667, 0.3749], ["Ga", 0.8333, 0.1667, 0.3749], ["N", 0.1667, 0.6667, 0.3614], ["N", 0.3333, 1.0, 0.3614], ["N", 0.1667, 0.1667, 0.3614], ["N", 0.3333, 0.5, 0.3614], ["N", 0.5, 0.8333, 0.3614], ["N", 0.5, 0.3333, 0.3614], ["N", 0.6667, 0.6667, 0.3614], ["N", 0.8333, 1.0, 0.3614], ["N", 0.6667, 0.1667, 0.3614], ["N", 0.8333, 0.5, 0.3614], ["N", 0.0, 0.8333, 0.3614], ["N", 1.0, 0.3333, 0.3614], ["H", 0.3333, 1.0, 0.3397], ["H", 0.1667, 0.1667, 0.3397], ["H", 0.3333, 0.5, 0.3397], ["H", 0.5, 0.8333, 0.3397], ["H", 0.6667, 0.6667, 0.3397], ["H", 0.6667, 0.1667, 0.3397], ["H", 0.8333, 0.5, 0.3397], ["H", 0.0, 0.8333, 0.3397], ["H", 1.0, 0.3333, 0.3397], ["Ga", 0.9982, 0.4974, 0.9994], ["Ga", 0.1652, 0.8286, 0.9983], ["Ga", 0.0007, 0.0006, 0.9988], ["Ga", 0.1755, 0.36, 0.9988], ["Ga", 0.3285, 0.6531, 0.9999], ["Ga", 0.3302, 0.1657, 0.006], ["Ga", 0.5081, 0.5046, 0.0068], ["Ga", 0.6608, 0.8275, 0.9991], ["Ga", 0.4998, 0.9957, 0.9992], ["Ga", 0.6708, 0.3284, 0.9987], ["Ga", 0.8403, 0.6671, 0.999], ["Ga", 0.8292, 0.1614, 0.9976], ["N", 0.1664, 0.6645, 0.0136], ["N", 0.3316, 0.9991, 0.0131], ["N", 0.1676, 0.1781, 0.0113], ["N", 0.3442, 0.5007, 0.0171], ["N", 0.4931, 0.8264, 0.0133], ["N", 0.5026, 0.3321, 0.0125], ["N", 0.6755, 0.6681, 0.0141], ["N", 0.831, 0.995, 0.0124], ["N", 0.664, 0.1624, 0.0139], ["N", 0.8309, 0.4975, 0.0136], ["N", 0.0035, 0.8351, 0.0135], ["N", 0.9979, 0.3293, 0.0127], ["Ga", 0.1662, 0.6664, 0.0546], ["Ga", 0.333, 0.9973, 0.0552], ["Ga", 0.1645, 0.1686, 0.0547], ["Ga", 0.3332, 0.5002, 0.0572], ["Ga", 0.4986, 0.832, 0.0546], ["Ga", 0.5022, 0.3333, 0.056], ["Ga", 0.6704, 0.6693, 0.0557], ["Ga", 0.8327, 0.9998, 0.054], ["Ga", 0.6667, 0.1659, 0.0547], ["Ga", 0.8335, 0.5002, 0.0546], ["Ga", 0.0006, 0.8332, 0.0545], ["Ga", 0.9986, 0.3324, 0.0543], ["N", 0.0, 0.5, 0.0687], ["N", 0.1667, 0.8333, 0.0687], ["N", 0.0, 0.0, 0.0687], ["N", 0.1667, 0.3333, 0.0687], ["N", 0.3333, 0.6667, 0.0687], ["N", 0.3333, 0.1667, 0.0687], ["N", 0.5, 0.5, 0.0687], ["N", 0.6667, 0.8333, 0.0687], ["N", 0.5, 0.0, 0.0687], ["N", 0.6667, 0.3333, 0.0687], ["N", 0.8333, 0.6667, 0.0687], ["N", 0.8333, 0.1667, 0.0687], ["Ga", 0.0, 0.5, 0.1102], ["Ga", 0.1667, 0.8333, 0.1102], ["Ga", 0.0, 0.0, 0.1102], ["Ga", 0.1667, 0.3333, 0.1102], ["Ga", 0.3333, 0.6667, 0.1102], ["Ga", 0.3333, 0.1667, 0.1102], ["Ga", 0.5, 0.5, 0.1102], ["Ga", 0.6667, 0.8333, 0.1102], ["Ga", 0.5, 0.0, 0.1102], ["Ga", 0.6667, 0.3333, 0.1102], ["Ga", 0.8333, 0.6667, 0.1102], ["Ga", 0.8333, 0.1667, 0.1102], ["N", 0.1667, 0.6667, 0.1238], ["N", 0.3333, 1.0, 0.1238], ["N", 0.1667, 0.1667, 0.1238], ["N", 0.3333, 0.5, 0.1238], ["N", 0.5, 0.8333, 0.1238], ["N", 0.5, 0.3333, 0.1238], ["N", 0.6667, 0.6667, 0.1238], ["N", 0.8333, 1.0, 0.1238], ["N", 0.6667, 0.1667, 0.1238], ["N", 0.8333, 0.5, 0.1238], ["N", 0.0, 0.8333, 0.1238], ["N", 1.0, 0.3333, 0.1238], ["Ga", 0.1667, 0.6667, 0.1653], ["Ga", 0.3333, 1.0, 0.1653], ["Ga", 0.1667, 0.1667, 0.1653], ["Ga", 0.3333, 0.5, 0.1653], ["Ga", 0.5, 0.8333, 0.1653], ["Ga", 0.5, 0.3333, 0.1653], ["Ga", 0.6667, 0.6667, 0.1653], ["Ga", 0.8333, 1.0, 0.1653], ["Ga", 0.6667, 0.1667, 0.1653], ["Ga", 0.8333, 0.5, 0.1653], ["Ga", 0.0, 0.8333, 0.1653], ["Ga", 1.0, 0.3333, 0.1653], ["N", 0.0, 0.5, 0.1789], ["N", 0.1667, 0.8333, 0.1789], ["N", 0.0, 0.0, 0.1789], ["N", 0.1667, 0.3333, 0.1789], ["N", 0.3333, 0.6667, 0.1789], ["N", 0.3333, 0.1667, 0.1789], ["N", 0.5, 0.5, 0.1789], ["N", 0.6667, 0.8333, 0.1789], ["N", 0.5, 0.0, 0.1789], ["N", 0.6667, 0.3333, 0.1789], ["N", 0.8333, 0.6667, 0.1789], ["N", 0.8333, 0.1667, 0.1789], ["Ga", 0.0, 0.5, 0.2205], ["Ga", 0.1667, 0.8333, 0.2205], ["Ga", 0.0, 0.0, 0.2205], ["Ga", 0.1667, 0.3333, 0.2205], ["Ga", 0.3333, 0.6667, 0.2205], ["Ga", 0.3333, 0.1667, 0.2205], ["Ga", 0.5, 0.5, 0.2205], ["Ga", 0.6667, 0.8333, 0.2205], ["Ga", 0.5, 0.0, 0.2205], ["Ga", 0.6667, 0.3333, 0.2205], ["Ga", 0.8333, 0.6667, 0.2205], ["Ga", 0.8333, 0.1667, 0.2205], ["N", 0.1667, 0.6667, 0.234], ["N", 0.3333, 1.0, 0.234], ["N", 0.1667, 0.1667, 0.234], ["N", 0.3333, 0.5, 0.234], ["N", 0.5, 0.8333, 0.234], ["N", 0.5, 0.3333, 0.234], ["N", 0.6667, 0.6667, 0.234], ["N", 0.8333, 1.0, 0.234], ["N", 0.6667, 0.1667, 0.234], ["N", 0.8333, 0.5, 0.234], ["N", 0.0, 0.8333, 0.234], ["N", 1.0, 0.3333, 0.234], ["H", 0.3333, 1.0, 0.2557], ["H", 0.1667, 0.1667, 0.2557], ["H", 0.3333, 0.5, 0.2557], ["H", 0.5, 0.8333, 0.2557], ["H", 0.6667, 0.6667, 0.2557], ["H", 0.6667, 0.1667, 0.2557], ["H", 0.8333, 0.5, 0.2557], ["H", 0.0, 0.8333, 0.2557], ["H", 1.0, 0.3333, 0.2557], ["O", 0.1139, 0.7929, 0.8376], ["Sc", 0.8448, 0.2807, 0.8252], ["N", 0.787, 0.3071, 0.9056], ["Zr", 0.1461, 0.7884, 0.7602], ["N", 0.8186, 0.8306, 0.9132], ["O", 0.8969, 0.7752, 0.8084], ["N", 0.7815, 0.4116, 0.7443], ["O", 0.264, 0.0037, 0.7342], ["O", 0.3026, 0.4166, 0.8524], ["O", 0.6614, 0.9259, 0.6876], ["Sc", 0.6355, 0.3726, 0.7746], ["O", 0.1622, 0.9187, 0.9054], ["N", 0.0012, 0.5881, 0.9095], ["N", 0.301, 0.74, 0.9087], ["O", 0.2392, 0.1396, 0.8475], ["O", 0.1492, 0.8236, 0.6339], ["Zr", 0.6687, 0.504, 0.6544], ["O", 0.5008, 0.5064, 0.636], ["O", 0.021, 0.512, 0.6339], ["O", 0.294, 0.3224, 0.6856], ["Zr", 0.4262, 0.3439, 0.8356], ["Sc", 0.1258, 0.2824, 0.8262], ["Zr", 0.1175, 0.7407, 0.8806], ["O", 0.7866, 0.1345, 0.9606], ["Sc", 0.3285, 0.9104, 0.9317], ["O", 0.946, 0.2947, 0.7377], ["Zr", 0.9839, 0.8457, 0.9348], ["Sc", 0.0434, 0.9538, 0.7189], ["Zr", 0.6347, 0.8109, 0.9241], ["Sc", 0.7319, 0.6853, 0.8772], ["Zr", 0.247, 0.1562, 0.7747], ["N", 0.949, 0.7739, 0.7442], ["Sc", 0.2634, 0.7495, 0.8236], ["O", 0.0283, 0.7099, 0.684], ["Sc", 0.5018, 0.8356, 0.6577], ["O", 0.6045, 0.056, 0.7407], ["Sc", 0.7783, 0.7489, 0.7748], ["O", 0.4737, 0.2272, 0.802], ["O", 0.8442, 0.3889, 0.6884], ["O", 0.704, 0.583, 0.6958], ["O", 0.5049, 0.2311, 0.8588], ["O", 0.1739, 0.3393, 0.6341], ["Zr", 0.9897, 0.8241, 0.6565], ["Zr", 0.9672, 0.4497, 0.7688], ["O", 0.6763, 0.8511, 0.7901], ["O", 0.6609, 0.9959, 0.9085], ["O", 0.0755, 0.5992, 0.7349], ["O", 0.8552, 0.668, 0.9598], ["Sc", 0.1572, 0.5777, 0.936], ["N", 0.3452, 0.8022, 0.7461], ["O", 0.5273, 0.6589, 0.8959], ["O", 0.4654, 0.6521, 0.6867], ["N", 0.1432, 0.1575, 0.7375], ["O", 0.2782, 0.4791, 0.7388], ["Sc", 0.4209, 0.972, 0.7171], ["Sc", 0.8877, 0.578, 0.7146], ["O", 0.9755, 0.4875, 0.9616], ["Sc", 0.1635, 0.6727, 0.6584], ["O", 0.4559, 0.1002, 0.9137], ["O", 0.2356, 0.5139, 0.9711], ["O", 0.151, 0.5934, 0.8587], ["Sc", 0.4865, 0.0748, 0.8267], ["Sc", 0.3259, 0.4943, 0.6592], ["Zr", 0.3329, 0.598, 0.8788], ["O", 0.995, 0.0028, 0.6349], ["O", 0.2049, 0.9629, 0.7902], ["Sc", 0.5976, 0.8617, 0.8266], ["O", 0.5973, 0.7557, 0.9643], ["Sc", 0.9262, 0.6217, 0.8247], ["N", 0.9613, 0.2382, 0.8574], ["Sc", 0.4371, 0.4891, 0.7628], ["Sc", 0.4882, 0.1519, 0.652], ["O", 0.4938, 0.9887, 0.6347], ["Sc", 0.3323, 0.0784, 0.8791], ["Zr", 0.9825, 0.4063, 0.884], ["O", 0.9081, 0.6946, 0.8665], ["O", 0.325, 0.1634, 0.6339], ["Zr", 0.3413, 0.1974, 0.7105], ["O", 0.9929, 0.188, 0.6819], ["N", 0.4978, 0.168, 0.6959], ["O", 0.8618, 0.4335, 0.8522], ["O", 0.6277, 0.5464, 0.78], ["N", 0.1584, 0.4967, 0.6845], ["O", 0.8767, 0.878, 0.6881], ["O", 0.0842, 0.1126, 0.8017], ["Sc", 0.8289, 0.0123, 0.6597], ["O", 0.4544, 0.9025, 0.8029], ["O", 0.1657, 0.8169, 0.9597], ["Zr", 0.106, 0.3037, 0.7163], ["O", 0.5942, 0.7208, 0.7422], ["O", 0.4865, 0.9847, 0.9609], ["O", 0.339, 0.8106, 0.6864], ["O", 0.7021, 0.5172, 0.9056], ["O", 0.8443, 0.1735, 0.6357], ["O", 0.3349, 0.6676, 0.6355], ["Zr", 0.8231, 0.4872, 0.9342], ["Sc", 0.962, 0.3518, 0.6607], ["N", 0.6759, 0.0845, 0.839], ["O", 0.3497, 0.9419, 0.8552], ["Zr", 0.6512, 0.149, 0.9341], ["O", 0.0116, 0.3382, 0.8001], ["O", 0.1627, 0.4509, 0.9055], ["N", 0.6471, 0.3309, 0.6362], ["O", 0.7391, 0.8743, 0.8565], ["O", 0.4345, 0.3159, 0.7483], ["O", 0.4129, 0.7094, 0.8419], ["O", 0.6654, 0.3191, 0.9598], ["Sc", 0.6858, 0.3882, 0.8747], ["O", 0.167, 0.0341, 0.6837], ["Zr", 0.662, 0.7455, 0.7027], ["Sc", 0.7456, 0.2501, 0.7195], ["Sc", 0.1683, 0.1717, 0.6546], ["O", 0.0251, 0.9954, 0.961], ["O", 0.6135, 0.5005, 0.8497], ["Zr", 0.2802, 0.6401, 0.7165], ["Zr", 0.7814, 0.0596, 0.8716], ["Sc", 0.0799, 0.9488, 0.8225], ["N", 0.0912, 0.6436, 0.7927], ["Sc", 0.543, 0.8854, 0.7639], ["N", 0.8264, 0.6699, 0.6353], ["O", 0.8068, 0.4123, 0.7993], ["O", 0.323, 0.359, 0.7965], ["O", 0.6705, 0.8566, 0.6349]]}, "definitions": "The barrier for holes is the channel's valence edge less the insulator's, and that for electrons is the insulator's conduction edge less the channel's. By our own rule, the glass's valence edge passes over one filled level for every 20 anions, which in oxides usually puts it 0.2 to 0.7 eV under the highest, and with nitrogen can put it further. Its conduction edge passes over up to as many empty levels that are spread over fewer than ten atoms.", "run_times": ["r²SCAN and HSE06 on the channel's crystal (4 atoms): 11 s on 16 vCPUs (Intel Xeon).", "melt, quench and vibrations of the glass with PET-MAD, 6 runs (107 atoms): 2,643 to 2,856 s each on 4 vCPUs (AMD EPYC).", "r²SCAN relaxation of the glass in the DFT code, 6 runs (107 atoms): 158 to 293 s each on 16 vCPUs (Intel Xeon).", "levels of the glass in the DFT code, once with HSE06 and twice with dielectric-dependent PBE0, 6 runs (107 atoms): 425 to 522 s each on 16 vCPUs (Intel Xeon).", "melt and quench of the insulator on the channel with PET-MAD, 10 runs (291 atoms): 739 to 2,515 s each on 16 vCPUs (AMD EPYC, Intel Xeon).", "r²SCAN relaxation of the stack in the DFT code, 10 runs (381 atoms): 373 to 883 s each on 16 vCPUs (Intel Xeon)."]}